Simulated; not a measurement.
{"property": "adsorption energy", "adsorbate": "HfCp(NMe2)3", "adsorbate_name": "(cyclopentadienyl)tris(dimethylamido)hafnium", "adsorbate_formula": "C11H23HfN3", "surface": "bare Pd(111)", "series": ["Adsorption of compounds of Hf on bare Pd(111), changing the ligands", "Adsorption of HfCp(NMe2)3 on the close-packed faces of bare metals, changing the metal"], "definition": "The energy of the slab with one adsorbate, less those of the relaxed clean slab and the free adsorbate, so that a negative one means binding. It has no zero-point, thermal or spin–orbit term.", "method": "Plane-wave PAW DFT, with a dipole correction and Gaussian smearing of 0.2 eV, extrapolated to none. r²SCAN+rVV10 relaxed the slabs at a cutoff of 570 eV with a shifted 2×2 mesh, and their energies are single points with a shifted 3×3 mesh. rev-vdW-DF2 and vdW-DF2 each relaxed the lowest structure and its references again, with no search of its own (so a looser form may be lower in it) and with the slab scaled to its own lattice, at 510 eV (570 for vdW-DF2). The free adsorbate is in a box, at Γ with 0.01 eV of smearing, relaxed from a conformer that the learned potential OrbMol chose. The DFT code's cutoffs are the middle of a smooth edge, and its single points have its search for lower electronic states. The slab's runs have no spin, though r²SCAN+rVV10 would lower the clean one's free energy at this smearing by 0.43 eV by making it magnetic, which is probably an artefact.", "slab": "The slab was cut from the bulk crystal, with 4 atomic layers. The lowest 2 are held at the bulk's places. Its cell has 64 Pd, and one adsorbate on one side, which is 0.95 per nm².", "search": "The learned potential PET-MAD with D3 and another learned potential proposed poses from 240 starts and 48 further moves. DFT took a few steps in 14 trials, and went on to relax 3. The search was for the whole molecule, and didn't look for its reactions, whose products may lie much lower. DFT also started from the structure that was found for ZrCp(NMe2)3 on the same slab, with its metal replaced. A further search with PET-MAD, from 80 more starts, let the molecule's ligands slip on its metal, and DFT's trials include its best whole poses. Starts were put in contact, so a barrier may lie between the gas and a structure here.", "known_errors": "Against 16 measured energies of NH₃ and small organic molecules on Cu, Ag, Au and Pt, r²SCAN+rVV10 failed our check. It missed them by 0.22 eV on average (31% of their mean), always binding too strongly, and changes between like cases by 0.22 eV (42%). The other methods' errors in the energies were 11% in rev-vdW-DF2, 34% in vdW-DF2 and 55% in RPBE (4 cases). None of those adsorbates had Hf. Against the RPA on its own structures, on Cu, Ru, Mo and TiN, r²SCAN+rVV10 bound molecules more strongly by 0.42 eV on average (44%, in 38 cases), and atoms and radicals by 0.45 eV (12%, in 17). rev-vdW-DF2 did so by 21% and 13%. In 70 random cases, two searches that were at least as thorough as this one differed by over 0.05 eV in five (by up to 1.2 eV, or about 50%), and in a sixth only one of them found a minimum with the molecule whole. So a lower structure is missed in a few per cent or more. In 25 cases, 1.3 to 2 times the area moved the energy by 0.02 eV on average (1%), and 0.19 at most. On ten metallic faces two more held layers moved CO's and O's energies by 0.06 eV on average (2%), and by 0.13 at most.", "doubts": ["Some of these results are doubtful; see the notes after them."], "adsorption_energy_eV": {"r²SCAN+rVV10": -3.06, "rev-vdW-DF2": -2.4, "vdW-DF2": -1.25}, "agreement": "The 3 functionals agree on the sign. They span 1.81 eV, or 59% of r²SCAN+rVV10's value.", "log10_of_the_desorption_rate_per_s": {"about": "Only an estimate, which takes the binding energy for the barrier. Its prefactor of 1e16 per second is assumed, and could be off by two or three powers of ten. Each 0.1 eV of error in the energy is about another, and r²SCAN+rVV10 mostly binds too strongly, so the true rate is probably higher, and may lie outside the range. A reaction may come first.", "150 °C": {"r²SCAN+rVV10": -20, "range_over_the_functionals": [-20, 1]}, "300 °C": {"r²SCAN+rVV10": -11, "range_over_the_functionals": [-11, 5]}}, "in_r²SCAN+rVV10": {"geometry": {"about": "A bond here is a distance within 0.4 Å of the sum of two covalent radii, or 0.3 Å with H.", "binding": "3 of its N are each bonded to 1 Pd of the surface.", "bonds_to_the_surface": {"adsorbate N (which had bonds to 2 C and 1 Hf) to surface Pd": {"ang": [2.16, 2.17, 2.18], "bond_index_ICOBI": [0.3, 0.3, 0.29]}}, "height_of_its_lowest_N_over_the_outermost_Pd_ang": 2.34, "its_most_changed_bonds_free_and_adsorbed_ang": {"Hf–N": [[2.042, 2.166], [2.047, 2.171], [2.036, 2.159]], "Hf–C": [[2.512, 2.62], [2.537, 2.599], [2.535, 2.589], [2.554, 2.595]], "C–N": [[1.445, 1.465], [1.445, 1.465], [1.447, 1.466], [1.447, 1.465]]}, "largest_move_in_the_slab_but_for_H_ang": {"Pd": 0.3}, "shortest_distance_to_its_periodic_images_ang": 3.1}, "parts_of_the_energy_eV": {"straining_the_slab": 0.43, "straining_the_adsorbate": 1.62, "between_its_periodic_images_without_the_slab": -0.06, "joining_the_two_in_those_shapes": -5.05}, "rVV10's_term_within_the_whole_eV": -1.45, "bader_charges_e": {"net_on_the_adsorbate's_atoms": 0.38, "at_its_closest_bonds_before_and_after": {"adsorbate N (which had bonds to 2 C and 1 Hf)": [-1.26, -1.14], "surface Pd": [-0.03, 0.04]}}, "dipole_of_the_free_adsorbate_debye": 0.21, "work_function_clean_and_covered_eV": [5.33, 3.33], "d_band_centre_of_the_clean_site_from_the_fermi_level_eV": {"Pd": -1.82}, "other_relaxed_structures": [{"binding": "3 of its N are each bonded to 1 Pd of the surface.", "closest_bonds": ["adsorbate N (which had bonds to 2 C and 1 Hf) to surface Pd, 2.17 Å", "adsorbate N (which had bonds to 2 C and 1 Hf) to surface Pd, 2.18 Å"], "energy_from_the_same_zero_eV": -3.0}, {"binding": "2 of its N are each bonded to 1 Pd of the surface; its Hf is bonded to 1 Pd of the surface.", "closest_bonds": ["adsorbate N (which had bonds to 2 C and 1 Hf) to surface Pd, 2.18 Å", "adsorbate N (which had bonds to 2 C and 1 Hf) to surface Pd, 2.20 Å"], "energy_from_the_same_zero_eV": -2.53}], "structure": {"about": "In Å, from the slab's nearest atom, with z along the outward normal.", "cell_ang": [[11.004, 0.0, 0.0], [-5.502, 9.529, 0.0], [0.0, 0.0, 31.0]], "adsorbate": ["Hf 4.14 0.80 2.87", "C 3.02 0.41 5.18", "C 3.54 1.71 5.21", "C 4.96 1.61 5.19", "C 5.28 0.24 5.17", "C 4.09 -0.50 5.12", "H 1.97 0.15 5.21", "H 2.97 2.62 5.28", "H 5.66 2.42 5.24", "H 6.28 -0.17 5.19", "H 4.01 -1.58 5.09", "C 2.15 -1.63 2.83", "N 2.28 -0.22 2.45", "C 1.00 0.44 2.73", "H 1.88 -1.72 3.89", "H 1.35 -2.11 2.24", "H 3.07 -2.18 2.64", "H 0.72 0.33 3.79", "H 0.19 -0.04 2.14", "H 1.02 1.49 2.47", "C 7.28 0.38 2.74", "N 5.99 -0.25 2.43", "C 6.09 -1.67 2.79", "H 7.54 0.28 3.80", "H 8.09 -0.10 2.16", "H 7.28 1.44 2.47", "H 6.90 -2.16 2.21", "H 6.34 -1.79 3.86", "H 5.16 -2.20 2.57", "C 2.97 3.73 2.81", "N 4.14 2.92 2.48", "C 5.32 3.72 2.83", "H 2.95 4.65 2.18", "H 3.00 4.07 3.85", "H 2.04 3.20 2.62", "H 5.36 4.63 2.21", "H 5.27 4.03 3.88", "H 6.25 3.17 2.65"], "nearest_atoms_of_the_slab": ["Pd 0.00 0.00 0.00", "Pd 5.54 -0.01 0.34", "Pd 2.76 -0.01 0.34", "Pd 8.30 0.00 0.01", "Pd 2.76 4.78 0.01", "Pd 4.15 2.40 0.37", "Pd 6.91 -2.40 0.01", "Pd 5.54 4.78 0.02", "Pd 1.39 -2.41 0.01", "Pd 1.37 2.40 0.05", "Pd 6.93 2.40 0.04", "Pd 4.15 -2.42 0.05", "Pd 9.65 -2.38 0.04", "Pd -1.35 2.39 0.05", "Pd 5.52 -4.77 0.06", "Pd 8.29 4.76 0.06"]}}, "as_the_other_functionals_relaxed_it": {"rev-vdW-DF2": {"lattice_longer_by_percent": 0.6, "bond_from_its_N_to_Pd_ang": 2.18}, "vdW-DF2": {"lattice_longer_by_percent": 5.1, "bond_from_its_N_to_Pd_ang": 2.31}}, "orbital_levels_from_the_vacuum_eV": {"about": "An empty level within 1.2 eV of the vacuum is left out.", "r²SCAN+rVV10": {"free_adsorbate": {"highest_filled": -4.55}}}, "notes_on_the_results": {"doubts": ["In vdW-DF2 an atom of the slab far from the adsorbate moved by 0.4 Å, so that value may depend on the size of the cell, and compare two forms of the slab."]}, "runs_below": "They are those on the slab with its adsorbate, and any that ran out of memory. The references' had like inputs, and are left out with their warnings. The first steps were stopped after six on purpose, which the DFT code can call a failure.", "run_times": ["run in the DFT code that needed more memory: 83 s on 8 vCPUs (AMD EPYC).", "relaxations with a learned potential, and not DFT (102 atoms): 36 s on one shared H100.", "search for poses with the learned potential PET-MAD-S 1.6.0 and D3, 2 runs (102 atoms): 1,414 to 2,060 s each on 16 vCPUs (AMD EPYC).", "r²SCAN+rVV10 first steps from several poses in the DFT code, 4 runs (102 atoms): 498 to 4,509 s each on 8 vCPUs (Intel Xeon).", "r²SCAN+rVV10 relaxation, 3 runs (102 atoms): 226 to 1,882 s each on 8 vCPUs (AMD EPYC, Intel Xeon).", "r²SCAN+rVV10 single point, 3 runs (102 atoms): 289 to 673 s each on 16 vCPUs (AMD EPYC, Intel Xeon).", "rev-vdW-DF2 relaxation (102 atoms): 751 s on 8 vCPUs (AMD EPYC).", "rev-vdW-DF2 single point (102 atoms): 56 s on 16 vCPUs (AMD EPYC).", "vdW-DF2 relaxation (102 atoms): 1,049 s on 8 vCPUs (AMD EPYC).", "vdW-DF2 single point (102 atoms): 260 s on 16 vCPUs (Intel Xeon)."]}